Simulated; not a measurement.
{"formula": "Pb2GeS4", "space_group": "P2_1/c", "property": "band gap", "method": {"name": "HSE06, without phonons or spin–orbit coupling, but for the values that name the coupling", "program": "dft", "known_error": "In our tests on 56 compounds of Tl, Pb or Bi, HSE06 without spin–orbit coupling missed the measured gap by 0.5 eV on average, and was usually too wide."}, "notes": ["HSE06's band edges were sought on its k-mesh, at points where the ground state's bands lie at or near their edges, and where its own levels pointed to a narrower gap. So a place that symmetry doesn't fix is usually taken from those bands, and is only rough.", "The change that spin–orbit coupling makes to the gap is from HSE06 made self-consistent with it.", "HSE06's band edges weren't searched for again with the coupling, so its gap with that may really be narrower.", "In our tests on 16 gaps under 4 eV, HSE06 with the coupling was 0.2 eV narrower than measured on average, and it can be 1 eV narrower in an ionic crystal.", "Coordinates of k are in the reciprocal axes of the conventional cell."], "caution": "The crystal's structure or ground state is in some doubt; see the notes after the results.", "structure": {"cell": {"a": 7.966, "b": 9.04, "c": 10.878, "beta": 114.25}, "sites": [["Pb", "4e", 0.0387, 0.1768, 0.3406], ["Pb", "4e", 0.407, 0.0611, 0.1523], ["Ge", "4e", 0.286, 0.6892, 0.9941], ["S", "4e", 0.0811, 0.632, 0.4422], ["S", "4e", 0.2301, 0.5891, 0.7961], ["S", "4e", 0.2481, 0.5157, 0.1258], ["S", "4e", 0.4433, 0.2022, 0.8993]], "relaxed_in": "r²SCAN+rVV10", "starting_structure": "a measured one from the Crystallography Open Database"}, "values": {"band_gap_eV": 2.66, "gap_type": "indirect", "valence_top_at": "zone-boundary point k = (0.5, 0, 0)", "conduction_bottom_at": "near k = (0.14, 0.02, −0.13)", "least_direct_gap_eV": 2.81, "least_direct_gap_at": "near k = (0.14, 0.02, −0.13)", "band_gap_with_spin_orbit_eV": 2.36, "least_direct_gap_with_spin_orbit_eV": 2.5}, "measured": ["Measured: band gap 2.29 eV (α, monoclinic)."], "ground_state": {"method": "r²SCAN+rVV10", "program": "dft", "energy_above_hull_meV_per_atom": 0, "band_gap_eV": 2.18, "band_gap_with_spin_orbit_eV": 1.92, "magnetic_order": "none"}, "notes_on_the_results": {"notes": ["The remaining notes are on the crystal's structure and ground state.", "The ground state's band edges weren't searched for again with spin–orbit coupling, so its gap with that may be too wide."]}, "run_times": {"this_property": ["HSE06 single point with band energies (28 atoms, 20 k-points, bands at 7 k-points): 43 s on 32 vCPUs (AMD EPYC).", "HSE06 single point with band energies (28 atoms, 6 k-points, bands at 2 k-points): 28 s on 16 vCPUs (AMD EPYC).", "HSE06+SOC single point with band energies (28 atoms, 6 k-points, bands at 2 k-points): 2.1 min on 32 vCPUs (AMD EPYC).", "Together these used 99 vCPU-minutes."]}}